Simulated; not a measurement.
{"material": "amorphous SiO₂/largely crystalline HfO₂ with an oxide layer of 50% Ba and 50% Ga", "family": "dipole layers between amorphous silica and largely crystalline hafnia", "design": {"dopant": "Ga", "codopant": "Ba", "share": 50}, "added_cations_1e14_per_cm2": {"Ba": 3.63, "Ga": 3.63}, "method": "Learned potentials made this structure. NEP89 quenched the two films, and PET-MAD relaxed them, and then, with every mass set to 25 u, melted the middle of the stack at 5000 K, held it at 3200 K for 4.5 ps, cooled it to 1400 K in 9 ps and then to 100 K, and relaxed it. r²SCAN at 500 eV (PAW, Γ point, dipole correction) then relaxed it for up to 12 steps, towards 0.12 eV/Å. Atoms tagged 0 stayed where the potentials put them, and those tagged 2 moved as one body. The undoped stacks' and crystalline oxides' values were calculated beforehand in the DFT code, with the same PAW files. A threshold shift is the vacuum step of a blank, which is the same stack with a layer of HfO₂, less this stack's.", "check_against_measurements": "This method missed its check: for six elements, differences between mean shifts were 0.32 V off, where 0.25 was allowed and predicting no change gives 0.44. That supports a large change's direction, and not its size. The other quantities are unchecked. No measured shift was compared for Ba. No measured shift was compared for Ga.", "limits": "There is no silicon channel, gate metal or fixed charge, and the layer was put at the interface by hand. The potentials have no explicit long-range electrostatics. PET-MAD's energies favour large dipoles more than r²SCAN's do, so it probably exaggerates differences between layers. The slab's free faces can set its gap. The melt's height is fixed by an assumed volume for each oxide, which the added thickness mostly repeats.", "note": "This is one small glass. Its step scatters from glass to glass by 0.6 to 1.2 V, depending on the layer, so only the mean of many is a prediction. A state's shares are as the DFT code divides it among the atoms, and another division would give other shares.", "zero_of_the_shifts": "The blank only adds HfO₂ to HfO₂, which should shift nothing, yet its vacuum step lies 0.26 ± 0.05 V from that of the stack with no layer, for an unknown cause. So the zero of these shifts is unsure by about that much, and those from the blank were mostly more negative than the measured ones.", "threshold_shift_of_all_cells_V": {"mean": -0.695, "standard_error": 0.082, "cells": 128, "mean_from_the_stack_with_no_layer": -0.43}, "r2SCAN": {"vacuum_step_hafnia_less_silica_eV": -1.25, "slab_gap_eV": 4.216, "highest_filled_state_shares": {"O": 0.93, "Si": 0.0, "Hf": 0.02, "Ga": 0.02, "Ba": 0.02}, "lowest_empty_state_shares": {"O": 0.58, "Si": 0.04, "Hf": 0.06, "Ga": 0.26, "Ba": 0.06}, "threshold_shift_V": -0.41, "largest_force_left_eV_per_angstrom": 0.094, "dopants": {"Ba": {"effective_coordination_number": 5.53, "oxygen_bond_angstrom": 2.695, "share_of_its_oxygens_on_Si": 0.38, "share_of_its_oxygens_on_Hf": 0.48}, "Ga": {"effective_coordination_number": 3.66, "oxygen_bond_angstrom": 1.842, "share_of_its_oxygens_on_Si": 0.08, "share_of_its_oxygens_on_Hf": 0.67}}, "Si_O_Si_bridges": 46, "oxygens_on_one_Si": 4, "O_O_bonds": 0}, "structure_from_the_learned_potentials": {"cell_angstrom": [10.5, 10.5, 29.0], "elements": "O O O O O O Si O O O O Si O Si O O O O O O Si Si O O O Si O O Si Si O O Si O O O Si Si O O O Si O Si O Si O O O O O Si Si Si O O Si Si O Si O Si O Si O O O Si O O O Si O Hf Hf O O Hf O Hf Hf O O Hf O O Hf O O O O O Hf Hf Hf O O O O O O Hf O Hf O O O Hf O Hf O Hf Hf Hf O O Hf O O O O O O Hf O O O O O O O O Hf O O O Hf Hf O O Hf Hf O O Ga O O Ba O O O Ga Ba O Ba O O Ga Ga Ba O O", "tags": "011100101001001010101011100101000010110010110100011001110010010011011101122211221122222221111111222122221222111221111121211112221121122121222111111111111111111111", "positions_angstrom": [[5.513, 0.102, 5.48], [9.769, 0.756, 9.868], [9.459, 8.9, 10.857], [6.013, 7.156, 10.51], [1.048, 9.253, 6.244], [4.401, 6.578, 8.369], [4.356, 3.172, 9.574], [0.268, 1.223, 5.439], [5.858, 1.6, 12.248], [9.171, 1.807, 7.425], [7.974, 6.078, 5.311], [5.387, 3.201, 12.351], [6.774, 4.021, 6.29], [9.333, 6.546, 8.053], [8.185, 0.516, 11.914], [2.059, 8.61, 8.558], [1.755, 9.679, 10.816], [5.366, 3.629, 8.371], [9.266, 6.608, 9.674], [2.837, 3.448, 8.931], [5.093, 7.716, 9.319], [8.251, 4.642, 6.09], [4.07, 8.684, 10.125], [7.937, 7.212, 12.104], [6.23, 4.04, 13.337], [6.03, 10.327, 8.495], [4.247, 4.987, 6.327], [6.434, 0.328, 9.957], [10.263, 1.562, 8.578], [2.488, 8.467, 10.088], [8.074, 7.434, 7.498], [4.642, 2.486, 6.072], [9.298, 1.867, 5.805], [9.106, 3.44, 5.368], [0.149, 0.145, 12.44], [2.879, 0.58, 5.979], [6.617, 0.328, 11.574], [1.368, 6.01, 11.713], [4.71, 0.629, 7.954], [7.489, 8.835, 5.384], [3.723, 2.94, 12.865], [4.408, 0.924, 6.364], [2.249, 7.114, 10.925], [3.053, 1.872, 11.739], [7.22, 0.104, 7.441], [1.645, 9.952, 12.399], [5.75, 8.758, 8.257], [9.016, 5.047, 7.479], [2.831, 7.26, 6.423], [1.19, 4.891, 10.568], [3.982, 1.744, 10.398], [1.318, 0.357, 6.36], [1.547, 7.996, 7.15], [1.497, 3.478, 9.897], [1.798, 8.819, 13.471], [10.414, 6.655, 12.036], [7.268, 7.373, 6.065], [4.265, 6.544, 6.747], [6.207, 9.35, 12.09], [5.257, 3.793, 6.758], [1.049, 0.831, 7.897], [6.352, 7.694, 12.047], [5.643, 7.14, 6.104], [7.098, 10.354, 5.829], [5.081, 3.887, 10.87], [2.82, 0.579, 12.672], [0.276, 7.023, 7.433], [9.54, 10.466, 11.247], [9.121, 4.093, 16.23], [0.224, 3.037, 9.054], [8.124, 0.929, 5.167], [9.236, 7.324, 11.138], [2.177, 10.116, 20.101], [0.436, 1.969, 23.402], [0.437, 7.224, 23.4], [5.689, 3.122, 23.824], [0.653, 7.651, 18.473], [5.684, 3.516, 18.193], [9.19, 8.373, 23.825], [9.187, 9.808, 22.296], [0.458, 0.971, 19.666], [9.121, 10.06, 20.128], [2.181, 8.371, 23.826], [7.436, 7.225, 23.405], [7.436, 0.719, 21.816], [3.936, 0.719, 21.814], [2.187, 4.558, 22.304], [5.687, 8.373, 23.833], [9.187, 5.931, 23.774], [5.7, 2.089, 19.708], [2.067, 2.207, 19.571], [5.654, 7.271, 20.047], [5.545, 8.696, 18.6], [2.162, 9.052, 18.182], [7.447, 0.942, 19.631], [9.179, 7.288, 19.98], [7.44, 3.446, 22.009], [3.936, 5.97, 21.818], [0.44, 5.962, 21.821], [7.386, 7.614, 18.325], [0.438, 3.436, 22.011], [3.936, 7.221, 23.405], [5.684, 0.681, 23.77], [2.185, 9.806, 22.295], [2.578, 4.12, 15.871], [0.436, 8.686, 22.002], [2.189, 5.929, 23.775], [5.688, 4.562, 22.299], [4.062, 4.846, 18.089], [3.891, 1.065, 19.636], [7.317, 10.065, 18.166], [5.686, 9.81, 22.301], [9.19, 4.56, 22.302], [7.411, 6.18, 19.724], [5.7, 4.747, 20.141], [9.18, 4.79, 20.098], [2.224, 3.623, 17.813], [5.695, 10.088, 20.182], [2.184, 3.118, 23.832], [8.792, 8.725, 16.389], [3.937, 3.444, 22.014], [3.906, 2.324, 17.89], [2.208, 5.183, 20.146], [4.056, 6.004, 19.726], [0.91, 2.651, 14.195], [9.185, 0.679, 23.769], [3.937, 8.693, 22.016], [0.436, 0.712, 21.817], [7.402, 4.824, 18.185], [7.565, 2.23, 17.94], [7.435, 5.972, 21.821], [9.305, 2.11, 19.665], [9.172, 8.721, 18.507], [9.187, 3.121, 23.829], [5.685, 5.931, 23.773], [5.576, 8.42, 16.525], [7.437, 1.975, 23.398], [0.345, 6.076, 19.722], [7.436, 8.693, 22.014], [2.185, 0.676, 23.767], [3.936, 1.971, 23.4], [9.158, 3.676, 18.246], [4.014, 10.2, 18.193], [0.484, 4.767, 18.227], [7.343, 1.976, 16.018], [0.594, 2.414, 17.286], [8.961, 1.528, 15.335], [3.995, 0.949, 15.677], [0.305, 10.179, 18.125], [1.669, 2.474, 11.183], [6.445, 0.436, 15.526], [7.102, 9.426, 16.288], [0.06, 10.028, 15.212], [3.59, 7.644, 18.62], [7.188, 5.506, 15.046], [6.008, 3.26, 16.186], [2.329, 9.28, 16.275], [10.258, 2.798, 15.597], [2.163, 3.927, 14.105], [3.522, 7.409, 14.81], [2.058, 5.462, 13.088], [5.59, 7.119, 13.306]]}, "structure_after_r2SCAN": {"cell_angstrom": [10.5, 10.5, 29.0], "elements": "O O O O O O Si O O O O Si O Si O O O O O O Si Si O O O Si O O Si Si O O Si O O O Si Si O O O Si O Si O Si O O O O O Si Si Si O O Si Si O Si O Si O Si O O O Si O O O Si O Hf Hf O O Hf O Hf Hf O O Hf O O Hf O O O O O Hf Hf Hf O O O O O O Hf O Hf O O O Hf O Hf O Hf Hf Hf O O Hf O O O O O O Hf O O O O O O O O Hf O O O Hf Hf O O Hf Hf O O Ga O O Ba O O O Ga Ba O Ba O O Ga Ga Ba O O", "tags": "011100101001001010101011100101000010110010110100011001110010010011011101122211221122222221111111222122221222111221111121211112221121122121222111111111111111111111", "positions_angstrom": [[5.513, 0.102, 5.48], [9.675, 0.69, 9.776], [9.642, 8.872, 10.904], [6.07, 7.188, 10.471], [1.048, 9.253, 6.244], [4.401, 6.578, 8.369], [4.359, 3.217, 9.576], [0.268, 1.223, 5.439], [5.955, 1.686, 12.145], [9.171, 1.807, 7.425], [7.974, 6.078, 5.311], [5.538, 3.293, 12.278], [6.774, 4.021, 6.29], [9.333, 6.546, 8.053], [8.217, 0.411, 11.919], [2.059, 8.61, 8.558], [1.929, 9.929, 10.7], [5.366, 3.629, 8.371], [9.223, 6.637, 9.669], [2.837, 3.448, 8.931], [5.101, 7.709, 9.306], [8.251, 4.642, 6.09], [4.081, 8.63, 10.152], [7.914, 7.357, 12.111], [6.547, 4.097, 13.129], [6.03, 10.327, 8.495], [4.247, 4.987, 6.327], [6.473, 0.324, 9.938], [10.263, 1.562, 8.578], [2.492, 8.577, 10.076], [8.074, 7.434, 7.498], [4.642, 2.486, 6.072], [9.298, 1.867, 5.805], [9.106, 3.44, 5.368], [0.233, 0.337, 12.27], [2.879, 0.58, 5.979], [6.641, 0.354, 11.552], [1.308, 6.069, 11.609], [4.71, 0.629, 7.954], [7.489, 8.835, 5.384], [3.912, 3.043, 12.895], [4.408, 0.924, 6.364], [2.049, 7.309, 10.924], [3.149, 2.033, 11.787], [7.22, 0.104, 7.441], [1.719, 10.109, 12.285], [5.75, 8.758, 8.257], [9.016, 5.047, 7.479], [2.831, 7.26, 6.423], [1.202, 5.037, 10.372], [4.006, 1.807, 10.415], [1.318, 0.357, 6.36], [1.547, 7.996, 7.15], [1.518, 3.548, 9.902], [1.777, 8.912, 13.285], [10.308, 6.521, 12.039], [7.268, 7.373, 6.065], [4.265, 6.544, 6.747], [6.122, 9.416, 12.085], [5.257, 3.793, 6.758], [1.049, 0.831, 7.897], [6.304, 7.773, 12.0], [5.643, 7.14, 6.104], [7.098, 10.354, 5.829], [5.09, 3.98, 10.831], [2.853, 0.733, 12.693], [0.276, 7.023, 7.433], [9.574, 10.46, 11.193], [9.182, 4.468, 15.893], [0.228, 2.991, 9.151], [8.124, 0.929, 5.167], [9.223, 7.33, 11.144], [2.078, 10.73, 19.711], [0.363, 2.587, 23.01], [0.364, 7.842, 23.008], [5.616, 3.74, 23.432], [0.588, 8.219, 18.109], [5.624, 4.059, 17.805], [9.118, 8.992, 23.433], [9.115, 10.427, 21.904], [0.387, 1.611, 19.203], [9.057, 10.651, 19.728], [2.109, 8.99, 23.434], [7.363, 7.844, 23.013], [7.363, 1.338, 21.424], [3.863, 1.338, 21.422], [2.114, 5.176, 21.911], [5.614, 8.992, 23.441], [9.114, 6.55, 23.382], [5.652, 2.673, 19.337], [2.054, 2.824, 19.355], [5.583, 7.864, 19.68], [5.475, 9.291, 18.236], [2.087, 9.62, 17.856], [7.39, 1.516, 19.258], [9.093, 7.871, 19.584], [7.367, 4.064, 21.617], [3.864, 6.589, 21.426], [0.367, 6.581, 21.429], [7.285, 8.187, 17.955], [0.365, 4.055, 21.619], [3.863, 7.84, 23.013], [5.611, 1.3, 23.378], [2.113, 10.425, 21.903], [2.394, 4.768, 15.748], [0.364, 9.305, 21.61], [2.117, 6.548, 23.383], [5.615, 5.181, 21.907], [4.041, 5.445, 17.715], [3.834, 1.662, 19.284], [7.25, 10.635, 17.778], [5.613, 10.428, 21.909], [9.118, 5.178, 21.91], [7.331, 6.75, 19.325], [5.646, 5.341, 19.755], [9.089, 5.391, 19.734], [2.181, 4.274, 17.73], [5.633, 10.68, 19.801], [2.112, 3.737, 23.44], [8.699, 9.194, 16.034], [3.864, 4.063, 21.622], [3.813, 2.917, 17.57], [2.151, 5.695, 19.666], [4.018, 6.6, 19.349], [1.168, 2.691, 14.337], [9.113, 1.297, 23.377], [3.865, 9.312, 21.624], [0.363, 1.331, 21.425], [7.345, 5.394, 17.772], [7.51, 2.782, 17.582], [7.363, 6.59, 21.429], [9.198, 2.704, 19.392], [9.092, 9.299, 18.13], [9.114, 3.74, 23.436], [5.612, 6.55, 23.381], [5.468, 9.056, 16.17], [7.364, 2.594, 23.006], [0.247, 6.667, 19.336], [7.363, 9.312, 21.622], [2.112, 1.295, 23.375], [3.863, 2.59, 23.007], [9.082, 4.217, 17.938], [3.931, 10.773, 17.858], [0.354, 5.375, 17.852], [7.316, 2.482, 15.636], [0.481, 2.906, 17.324], [8.98, 1.879, 15.178], [3.946, 1.289, 15.371], [0.229, 10.721, 17.722], [1.78, 2.729, 11.296], [6.432, 0.963, 15.101], [7.049, 9.967, 15.903], [0.04, 10.369, 14.905], [3.518, 8.206, 18.241], [7.315, 5.87, 14.728], [5.965, 3.762, 15.839], [2.3, 9.754, 15.958], [10.307, 3.073, 15.516], [2.166, 4.162, 14.074], [3.46, 7.622, 14.818], [2.107, 5.526, 12.899], [5.508, 7.162, 13.218]]}, "run_times": ["melt and quench of 2 cells with the learned potential PET-MAD, 64 runs (162 atoms): 2,363 to 5,085 s each on 4 vCPUs (AMD EPYC, Intel Xeon).", "r²SCAN relaxation, 128 runs (162 atoms): 105 to 721 s each on 16 vCPUs (AMD EPYC, Intel Xeon).", "HSE06 single point, 4 runs (162 atoms): 420 to 1,134 s each on 16 vCPUs (AMD EPYC, Intel Xeon)."]}